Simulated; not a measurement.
{"formula": "Ca12Ag6In", "space_group": "Im-3", "property": "optical response and colour of a metal", "method": {"name": "r²SCAN", "program": "dft", "known_error": "In our tests on 21 metals, its reflectance near 633 nm missed the measured one by 4 percentage points in the median, but by 19 to 28 in copper, TiN and AuAl₂, and in an earlier test by 38 in VN."}, "notes": ["The spectrum is that of independent particles, without local fields or spin–orbit coupling. The free electrons' damping isn't calculated, but taken as 0.1 eV. The transitions between bands are smeared by 0.1 eV, and their lifetimes, which would smooth peaks and dips, are left out.", "A reflectance is a flat surface's at normal incidence, and the colour is that of its mirror reflection in daylight. They and ε are means over polarisations. The film is free-standing and has that mean ε, and the sunlight is AM1.5G. The sphere is far smaller than the wavelength, and a value for a range is a mean over photon energy.", "r²SCAN puts the filled d bands of Ag too high, so any transitions from them begin too low, in a true metal by some tenths of an eV.", "The lowest plasmon is taken as the first energy at which ε₁ rises through zero with an ε₂ under 2, or under 5 if that zero is sharp. The strongest peak of energy loss can lie far higher. Over 8 eV ε₁ often grazes zero, so the plasmon can be many eV wide, and another zero could have counted. Its energy hasn't been tested against measurement."], "structure": {"cell": {"a": 10.527}, "sites": [["Ca", "24g", 0, 0.1814, 0.2917], ["Ag", "12e", 0.1299, 0, 0.5], ["In", "2a", 0, 0, 0]], "relaxed_in": "r²SCAN", "starting_structure": "a calculated one from the Alexandria database"}, "values": {"unscreened_plasma_energy_of_free_electrons_eV": 2.31, "lowest_plasmon_eV": 9.31, "interband_onset_eV": null, "reflectance_percent": {"450 nm": 59, "550 nm": 65, "633 nm": 65, "650 nm": 65}, "permittivity_at_633_nm": {"ε1": -9.1, "ε2": 11}, "interband_ε2": {"0.5 eV": 109, "0.75 eV": 58, "1 eV": 25, "1.25 eV": 15, "1.5 eV": 16, "2 eV": 10, "3 eV": 4.0, "5 eV": 2.6}, "plasmonic_quality_−ε1/ε2_at_633_nm": 0.86, "colour_CIELAB": {"L*": 85, "a*": -1, "b*": 6, "C*": 6}, "sunlight_absorbed_by_an_opaque_piece_percent": 33, "daylight_through_a_10_nm_film_percent": 44, "absorption_of_a_small_sphere_in_water_um2_per_um3": {"400 to 700 nm": 43, "700 to 1350 nm": 6.7}, "mean_interband_ε2_from_800_to_2500_nm": 38}, "ground_state": {"method": "r²SCAN", "program": "dft", "energy_above_hull_meV_per_atom": 50, "magnetic_order": "none"}, "notes_on_the_results": {"notes": ["The mean ε₁ first rises through zero at 4.52 eV, but with an ε₂ of 2.4 that is too damped to count as a plasmon. With such a loss a zero counts only if its width is under a fifth of its energy, and this one's width is 2.72 eV. The lowest zero that is sharp, or has little loss, is the plasmon at 9.31 eV.", "Up to 8 eV, the mean ε₂ of the transitions between bands has a local peak of 3.2 at 5.8 eV. It is already over 1 at 0.3 eV, the lowest energy that is looked at, so no onset is given. A clear window, in which it stays under 1 just above the plasmon, is looked for only where the plasmon lies under 5 eV.", "Between 0.5 and 5 eV, a small sphere of it in water absorbs with its most prominent peak at 3.32 eV, where its cross-section for each volume is 105 μm² per μm³ and ε is −2.6 + 3.1i. The sphere's plasmon needs ε₁ near −3.5 and a small ε₂."]}, "run_times": {"this_property": ["r²SCAN single point with independent-particle optics (19 atoms, 5×5×5 k-mesh, 341 bands, k·p interpolation between the k-points): 5.0 min on 4 vCPUs (Intel Xeon)."]}}